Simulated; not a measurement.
{"formula": "Ta6NbAl", "space_group": "Pm-3", "property": "optical response and colour of a metal", "method": {"name": "r²SCAN", "program": "dft", "known_error": "In our tests on 21 metals, its reflectance near 633 nm missed the measured one by 4 percentage points in the median, but by 19 to 28 in copper, TiN and AuAl₂, and in an earlier test by 38 in VN."}, "notes": ["The spectrum is that of independent particles, without local fields or spin–orbit coupling. The free electrons' damping isn't calculated, but taken as 0.1 eV. The transitions between bands are smeared by 0.1 eV, and their lifetimes, which would smooth peaks and dips, are left out.", "A reflectance is a flat surface's at normal incidence, and the colour is that of its mirror reflection in daylight. They and ε are means over polarisations. The film is free-standing and has that mean ε, and the sunlight is AM1.5G. The sphere is far smaller than the wavelength, and a value for a range is a mean over photon energy.", "The lowest plasmon is taken as the first energy at which ε₁ rises through zero with an ε₂ under 2, or under 5 if that zero is sharp. The strongest peak of energy loss can lie far higher. Over 8 eV ε₁ often grazes zero, so the plasmon can be many eV wide, and another zero could have counted. Its energy hasn't been tested against measurement."], "structure": {"cell": {"a": 5.226}, "sites": [["Ta", "6f", 0.2487, 0, 0.5], ["Nb", "1a", 0, 0, 0], ["Al", "1b", 0.5, 0.5, 0.5]], "relaxed_in": "r²SCAN", "starting_structure": "a calculated one from the Alexandria database"}, "values": {"unscreened_plasma_energy_of_free_electrons_eV": 3.09, "lowest_plasmon_eV": 20.81, "interband_onset_eV": null, "reflectance_percent": {"450 nm": 55, "550 nm": 63, "633 nm": 63, "650 nm": 63}, "permittivity_at_633_nm": {"ε1": -6.4, "ε2": 28}, "interband_ε2": {"0.5 eV": 119, "0.75 eV": 91, "1 eV": 77, "1.25 eV": 51, "1.5 eV": 39, "2 eV": 28, "3 eV": 16, "5 eV": 11}, "plasmonic_quality_−ε1/ε2_at_633_nm": 0.23, "colour_CIELAB": {"L*": 83, "a*": 0, "b*": 6, "C*": 6}, "sunlight_absorbed_by_an_opaque_piece_percent": 34, "daylight_through_a_10_nm_film_percent": 18, "absorption_of_a_small_sphere_in_water_um2_per_um3": {"400 to 700 nm": 13, "700 to 1350 nm": 3.1}, "mean_interband_ε2_from_800_to_2500_nm": 73}, "ground_state": {"method": "r²SCAN", "program": "dft", "energy_above_hull_meV_per_atom": 52, "magnetic_order": "none"}, "notes_on_the_results": {"notes": ["The mean ε₁ first rises through zero at 0.51 eV, but with an ε₂ of 125 that is too damped to count as a plasmon. The lowest zero that is sharp, or has little loss, is the plasmon at 20.81 eV.", "Up to 8 eV, the mean ε₂ of the transitions between bands has a local peak of 10 at 6.6 eV. It is already over 1 at 0.3 eV, the lowest energy that is looked at, so no onset is given. A clear window, in which it stays under 1 just above the plasmon, is looked for only where the plasmon lies under 5 eV.", "The absorption of a small sphere of it in water has no strong, clear peak between 0.5 and 5 eV, but rises to 48 μm² per μm³ by 5 eV. The sphere's plasmon needs ε₁ near −3.5 and a small ε₂.", "The remaining notes are on the crystal's structure and ground state.", "Another structure of this formula, one from our own calculations in space group I2_12_12_1, lies 50 meV per atom below the crystal."]}, "run_times": {"this_property": ["r²SCAN single point with independent-particle optics (8 atoms, 432 k-points, 126 bands, k·p interpolation between the k-points): 51 s on 4 vCPUs (Intel Xeon)."]}}